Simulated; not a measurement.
{"formula": "Rb3Ag2CaF9", "space_group": "P-3m1", "property": "effective masses", "method": {"name": "r²SCAN without spin–orbit coupling or phonons, as the bare bands' conductivity masses, averaged over each edge's carriers at 300 K", "program": "The DFT code and BoltzTraP2 26.3.1"}, "notes": ["A carrier's mass is the harmonic mean over directions.", "The distance to the next band is the least at one k-point, among the states within 0.1 eV of the edge.", "The masses are averaged over magnetic domains.", "The moments are held in their order, which a real crystal may have lost at 300 K. Another order, even of nearly the same energy, can halve or double a heavy mass.", "The remaining notes are on the crystal's structure and ground state.", "r²SCAN can choose the wrong magnetic order, or give one to a crystal that really has none."], "caution": "Some of these results are doubtful; see the notes after them.", "structure": {"cell": {"a": 6.211, "c": 7.607}, "sites": [["Rb", "1a", 0, 0, 0], ["Rb", "2d", "1/3", "2/3", 0.331], ["Ag", "2d", "1/3", "2/3", 0.8375], ["Ca", "1b", 0, 0, 0.5], ["F", "3e", 0.5, 0, 0], ["F", "6i", 0.1665, 0.8335, 0.67]], "relaxed_in": "r²SCAN", "starting_structure": "a calculated one from the Alexandria database"}, "values": {"electron_mass_mₑ": 4.2, "electron_masses_by_direction_mₑ": {"in the ab plane": 3.0, "along c": 19}, "electron_density_of_states_mass_mₑ": 5.9, "effective_density_of_conduction_states_at_300_K_per_cm3": 3.6e+20, "distance_to_the_next_conduction_band_of_its_spin_eV": 0.02, "hole_mass_mₑ": 2.6, "hole_masses_by_direction_mₑ": {"in the ab plane": 1.9, "along c": 13}, "hole_density_of_states_mass_mₑ": 5.1, "effective_density_of_valence_states_at_300_K_per_cm3": 2.9e+20, "distance_to_the_next_valence_band_of_its_spin_eV": 0.14}, "ground_state": {"method": "r²SCAN", "program": "dft", "energy_above_hull_meV_per_atom": 27, "magnetic_order": "antiferromagnetic"}, "notes_on_the_results": {"notes": ["The gap of these bands, 0.32 eV, is well under HSE06's, 0.76, so their edges may be other states than the real ones, or have other shapes.", "The magnetic cell is twice as large as the crystal's primitive cell. That folds the bands, so the next band can be the same one, brought from another wavevector.", "The remaining notes are on the crystal's structure and ground state.", "In its magnetic order, a distortion strains the crystal by up to 1.0% and shifts atoms by up to 0.03 Å, which is averaged out in the structure that is given.", "Without a U, the gap in r²SCAN of a compound with moments on an open d shell can be several times too narrow."], "on_the_method": {"known_error": "We have no test on magnets or on bands as narrow as its electrons', whose masses depend strongly on the functional, and whose real carriers often hop as small polarons."}}, "run_times": {"this_property": ["r²SCAN single point with band energies, 6 runs (30 atoms, 224 k-points, spin-polarised): from 61 s (bands at 2 k-points) to 3.2 min (bands at 320 k-points) on 16 vCPUs (Intel Xeon), summing to 15 min.", "BoltzTraP2, band interpolation and Boltzmann transport (30 atoms, 8 bands, 532 irreducible k-points): 4 s on 4 vCPUs (AMD EPYC).", "Together these used 3.9 vCPU-hours."]}}